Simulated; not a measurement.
{"formula": "IrS2", "space_group": "Pnma", "property": "phonon spectrum", "method": {"name": "harmonic phonons by finite displacements in r²SCAN", "program": "The DFT code for the forces and phonopy 4.13 for the interpolation, with our own scripts for the force constants and sums", "known_error": "In our tests of r²SCAN on insulators without moments, the highest optical frequency at Γ, without any longitudinal shift, was typically 1.3% from the measured one (91 crystals) and the entropy at 298 K 1.2% (62), with nine in ten within about 6 and 4%, but one soft polar mode was 30% too low."}, "notes": ["The force constants are from frozen waves at 8 distinct wavevectors, on a superlattice that is at least 7 Å across.", "The LO–TO splitting is from Born charges and ε∞ found by perturbation theory with r²SCAN.", "On a superlattice under 10 Å across the displacements may be off by 5% or more, since it has few of the long waves on which they rest.", "The sums over the modes are given whether or not the crystal survives to each temperature, and leave out anharmonicity and thermal expansion.", "An instability between the calculated wavevectors could be missed, as could a weak one to a uniform strain.", "The Debye temperature is that of a Debye spectrum with the same mean frequency, and can lie far from the usual one, which rests on the sound waves.", "The dispersion's lines are in the reciprocal axes of the conventional cell, and run from Γ up to the wave that doubles the primitive cell. A point with * is interpolated, which is least sure for the lowest branches, and can make a real mode imaginary. At ζ = 0 the longitudinal modes have their shift for that direction. On a superlattice under 10 Å across, a low mode with * can be off by half or more, as one was in our test of HfVGe.", "Wavevectors q are in the reciprocal axes of the conventional cell.", "The values leave out spin–orbit coupling."], "caution": "The crystal's structure or ground state is in some doubt; see the notes after the results.", "structure": {"cell": {"a": 19.949, "b": 3.58, "c": 5.655}, "sites": [["Ir", "4c", 0.0773, 0.25, 0.0733], ["Ir", "4c", 0.3038, 0.25, 0.0588], ["S", "4c", 0.1237, 0.25, 0.4531], ["S", "4c", 0.2633, 0.25, 0.6792], ["S", "4c", 0.3591, 0.25, 0.4366], ["S", "4c", 0.4914, 0.25, 0.723]], "relaxed_in": "r²SCAN", "starting_structure": "a measured one from the Crystallography Open Database"}, "values": {"has_imaginary_modes": false, "highest_frequency_cm-1": 478, "optical_frequencies_at_gamma_cm-1": [44, 47, 65, 67, 75, 86, 97, 100, 101, 113, 120, 124, 125, 128, 129, 138, 146, 152, 159, 171, 178, 236, 237, 256, 265, 277, 289, 294, 294, 299, 309, 309, 311, 317, 319, 327, 333, 334, 335, 336, 337, 337, 338, 342, 344, 347, 348, 348, 351, 351, 352, 354, 356, 362, 363, 371, 372, 374, 375, 378, 378, 399, 404, 404, 406, 426, 434, 474, 478], "frequencies_at_zone_boundary_cm-1": {"q = (1/2, 0, 0)": [26, 26, 27, 27, 42, 42, 80, 80, 84, 84, 111, 111, 112, 112, 124, 124, 128, 128, 143, 143, 155, 155, 175, 175, 240, 240, 260, 260, 283, 283, 294, 294, 308, 308, 309, 309, 317, 317, 333, 333, 335, 335, 335, 335, 338, 338, 345, 345, 348, 348, 350, 350, 350, 350, 355, 355, 362, 362, 371, 371, 374, 374, 378, 378, 402, 402, 404, 404, 430, 430, 476, 476], "q = (0, 0, 1/2)": [67, 67, 77, 77, 86, 86, 94, 94, 100, 100, 107, 107, 115, 115, 116, 116, 121, 121, 145, 145, 156, 156, 169, 169, 247, 247, 257, 257, 266, 266, 302, 302, 303, 303, 305, 305, 321, 321, 326, 326, 327, 327, 329, 329, 339, 339, 342, 342, 346, 346, 348, 348, 354, 354, 365, 365, 382, 382, 383, 383, 394, 394, 395, 395, 400, 400, 409, 409, 440, 440, 441, 441], "q = (1/2, 0, 1/2)": [67, 67, 75, 75, 93, 93, 93, 93, 100, 100, 102, 102, 116, 116, 118, 118, 119, 119, 145, 145, 156, 156, 169, 169, 247, 247, 256, 256, 267, 267, 302, 302, 302, 302, 305, 305, 326, 326, 326, 326, 327, 327, 328, 328, 334, 334, 345, 345, 346, 346, 347, 347, 355, 355, 365, 365, 382, 382, 383, 383, 394, 394, 395, 395, 400, 400, 409, 409, 440, 440, 440, 440], "q = (0, 1/2, 0)": [123, 123, 125, 125, 130, 130, 132, 132, 145, 145, 147, 147, 157, 157, 160, 160, 189, 189, 191, 191, 191, 191, 192, 192, 256, 256, 257, 257, 277, 277, 279, 279, 297, 297, 298, 298, 315, 315, 315, 315, 320, 320, 322, 322, 334, 334, 335, 335, 346, 346, 346, 346, 367, 367, 368, 368, 382, 382, 382, 382, 393, 393, 393, 393, 408, 408, 408, 408, 435, 435, 435, 435], "q = (1/2, 1/2, 0)": [124, 124, 124, 124, 131, 131, 131, 131, 146, 146, 146, 146, 159, 159, 159, 159, 190, 190, 190, 190, 192, 192, 192, 192, 257, 257, 257, 257, 278, 278, 278, 278, 297, 297, 297, 297, 315, 315, 315, 315, 321, 321, 321, 321, 334, 334, 334, 334, 346, 346, 346, 346, 368, 368, 368, 368, 382, 382, 382, 382, 393, 393, 393, 393, 408, 408, 408, 408, 435, 435, 435, 435], "q = (0, 1/2, 1/2)": [125, 125, 126, 126, 128, 128, 129, 129, 153, 153, 158, 158, 158, 158, 164, 164, 190, 190, 191, 191, 196, 196, 197, 197, 240, 240, 243, 243, 264, 264, 276, 276, 286, 286, 302, 302, 322, 322, 323, 323, 328, 328, 333, 333, 337, 337, 337, 337, 346, 346, 348, 348, 357, 357, 360, 360, 377, 377, 379, 379, 400, 400, 400, 400, 407, 407, 407, 407, 442, 442, 442, 442], "q = (1/2, 1/2, 1/2)": [125, 125, 125, 125, 128, 128, 128, 128, 154, 154, 154, 154, 162, 162, 162, 162, 191, 191, 191, 191, 197, 197, 197, 197, 242, 242, 242, 242, 269, 269, 269, 269, 295, 295, 295, 295, 323, 323, 323, 323, 330, 330, 330, 330, 337, 337, 337, 337, 347, 347, 347, 347, 358, 358, 358, 358, 378, 378, 378, 378, 400, 400, 400, 400, 407, 407, 407, 407, 442, 442, 442, 442]}, "dispersion_cm-1": {"(ζ, 0, 0)": {"ζ = 0": [0, 0, 0, 44, 47, 65, 67, 75, 86, 97, 100, 101, 113, 120, 124, 125, 129, 129, 138, 146, 152, 159, 171, 178, 237, 242, 256, 265, 277, 289, 294, 294, 301, 309, 309, 311, 317, 319, 331, 333, 335, 335, 336, 337, 337, 338, 344, 346, 347, 348, 348, 351, 352, 352, 354, 356, 362, 363, 371, 372, 374, 375, 378, 379, 399, 404, 404, 406, 426, 434, 474, 478], "ζ = 1/4*": [13, 14, 21, 38, 40, 62, 70, 74, 89, 94, 98, 106, 117, 118, 120, 126, 128, 129, 140, 146, 153, 158, 172, 177, 238, 241, 257, 263, 279, 287, 294, 294, 303, 309, 309, 311, 317, 318, 332, 333, 335, 335, 336, 336, 338, 338, 344, 346, 346, 349, 349, 350, 351, 351, 354, 356, 362, 363, 371, 372, 374, 375, 378, 378, 400, 403, 404, 405, 427, 433, 475, 478], "ζ = 1/2": [26, 26, 27, 27, 42, 42, 80, 80, 84, 84, 111, 111, 112, 112, 124, 124, 128, 128, 143, 143, 155, 155, 175, 175, 240, 240, 260, 260, 283, 283, 294, 294, 308, 308, 309, 309, 317, 317, 333, 333, 335, 335, 335, 335, 338, 338, 345, 345, 348, 348, 350, 350, 350, 350, 355, 355, 362, 362, 371, 371, 374, 374, 378, 378, 402, 402, 404, 404, 430, 430, 476, 476]}, "(0, ζ, 0)": {"ζ = 0": [0, 0, 0, 44, 47, 65, 67, 75, 86, 97, 100, 101, 113, 120, 124, 125, 128, 129, 138, 146, 152, 159, 171, 178, 236, 237, 256, 265, 277, 289, 294, 294, 299, 309, 309, 311, 317, 319, 327, 333, 335, 335, 336, 337, 337, 340, 342, 347, 347, 348, 348, 351, 351, 352, 354, 356, 362, 363, 371, 372, 375, 376, 378, 379, 399, 404, 404, 406, 426, 434, 474, 478], "ζ = 1/4*": [68, 87, 88, 91, 96, 105, 117, 121, 126, 127, 133, 136, 140, 145, 149, 152, 156, 161, 163, 164, 169, 169, 174, 175, 260, 260, 269, 269, 288, 289, 293, 294, 295, 297, 300, 303, 304, 304, 320, 321, 323, 327, 332, 333, 336, 337, 340, 343, 346, 349, 351, 353, 358, 360, 360, 362, 371, 372, 373, 375, 384, 384, 385, 388, 398, 400, 406, 409, 419, 421, 458, 460], "ζ = 1/2": [123, 123, 125, 125, 130, 130, 132, 132, 145, 145, 147, 147, 157, 157, 160, 160, 189, 189, 191, 191, 191, 191, 192, 192, 256, 256, 257, 257, 277, 277, 279, 279, 297, 297, 298, 298, 315, 315, 315, 315, 320, 320, 322, 322, 334, 334, 335, 335, 346, 346, 346, 346, 367, 367, 368, 368, 382, 382, 382, 382, 393, 393, 393, 393, 408, 408, 408, 408, 435, 435, 435, 435]}, "(0, 0, ζ)": {"ζ = 0": [0, 0, 0, 44, 47, 65, 67, 75, 86, 97, 100, 101, 113, 120, 124, 125, 128, 129, 138, 147, 152, 159, 171, 178, 236, 238, 256, 265, 279, 289, 294, 294, 299, 309, 309, 317, 317, 319, 327, 333, 335, 336, 337, 337, 337, 338, 342, 344, 347, 348, 348, 351, 351, 352, 354, 356, 363, 366, 371, 372, 374, 375, 378, 379, 399, 404, 404, 406, 426, 435, 474, 478], "ζ = 1/4*": [39, 49, 59, 63, 69, 72, 78, 97, 100, 101, 103, 109, 110, 113, 120, 122, 122, 124, 138, 145, 149, 161, 169, 176, 240, 243, 254, 261, 270, 286, 295, 297, 297, 308, 308, 311, 317, 328, 329, 330, 331, 331, 332, 333, 334, 338, 339, 342, 342, 346, 350, 353, 353, 354, 356, 362, 379, 379, 379, 379, 380, 380, 382, 382, 400, 406, 407, 408, 425, 432, 464, 467], "ζ = 1/2": [67, 67, 77, 77, 86, 86, 94, 94, 100, 100, 107, 107, 115, 115, 116, 116, 121, 121, 145, 145, 156, 156, 169, 169, 247, 247, 257, 257, 266, 266, 302, 302, 303, 303, 305, 305, 321, 321, 326, 326, 327, 327, 329, 329, 339, 339, 342, 342, 346, 346, 348, 348, 354, 354, 365, 365, 382, 382, 383, 383, 394, 394, 395, 395, 400, 400, 409, 409, 440, 440, 441, 441]}}, "density_of_states": {"bin_width_cm-1": 25, "percent_of_modes": [0, 0, 1, 3, 8, 8, 8, 5, 0, 1, 5, 7, 8, 16, 9, 10, 6, 4, 1, 0]}, "mean_frequency_cm-1": 275, "mean_frequency_by_element_cm-1": {"Ir": 159, "S": 333}, "debye_temperature_of_the_mean_frequency_K": 528, "widest_gap_cm-1": 39, "branch_groups": [{"branches": 24, "range_cm-1": [0, 197], "kinetic_energy_percent": {"Ir": 88, "S": 12}}, {"branches": 48, "range_cm-1": [236, 478], "kinetic_energy_percent": {"S": 94}}], "zero_point_energy_meV_per_atom": 51.2, "vibrational_free_energy_meV_per_atom": {"50 K": 51, "100 K": 49, "200 K": 39, "298 K": 20, "600 K": -78, "1000 K": -265}, "vibrational_entropy_J_per_K_mol_atoms": {"50 K": 1.2, "100 K": 5.2, "200 K": 14.7, "298 K": 22.5, "600 K": 38.5, "1000 K": 50.9}, "isochoric_heat_capacity_J_per_K_mol_atoms": {"50 K": 3.1, "100 K": 9.2, "200 K": 17.9, "298 K": 21.2, "600 K": 23.9, "1000 K": 24.6}, "isochoric_specific_heat_at_298_K_J_per_g_K": 0.249, "mean_on_site_force_constant_N_per_m": {"Ir": 345, "S": 220}, "rms_displacement_along_one_axis_at_298_K_Å": {"Ir": 0.051, "S": 0.061}, "rms_displacement_along_one_axis_at_0_K_Å": {"Ir": 0.026, "S": 0.042}, "rms_displacement_by_axis_at_298_K_Å": {"Ir": {"a": 0.051, "b": 0.049, "c": 0.053}, "S": {"a": 0.062, "b": 0.06, "c": 0.062}}}, "measured": ["Measured: heat capacity 65.9 J/(mol K) (298.15 K).", "Measured: standard entropy 14.7 cal/(mol K) (298 K).", "Measured: standard entropy 69 J/(mol K) (orthorhombic, 298 K).", "Measured: standard entropy 14.7 cal/(mol K), or 20.5 J/(K·mol of atoms) (298 K)."], "ground_state": {"method": "r²SCAN", "program": "dft", "energy_above_hull_meV_per_atom": 0, "magnetic_order": "none"}, "notes_on_the_results": {"notes": ["The optical frequencies at Γ are without the shift of the longitudinal modes, which takes none above the highest.", "The zone's boundary is listed only where a wave doubles the cell. The softest mode there has 75% of its kinetic energy on Ir and 25% on S, and moves the atoms mostly along b.", "The remaining notes are on the crystal's structure and ground state.", "Only estimates put some other structures of this formula higher, so one may still be lower. They rest partly on stored DFT results in the DFT code's r²SCAN, and partly on a structure that a learned potential relaxed, and DFT didn't.", "At its size, the gap in r²SCAN is typically 20 to 40% too narrow, by our tests, and can be under half the real one."]}, "run_times": {"this_property": ["r²SCAN single point, 98 runs: from 20 s (24 atoms, 144 k-points) to 3.8 min (48 atoms, 72 k-points) on 16 vCPUs, summing to 2.2 h.", "r²SCAN DFPT permittivity and Born charges with their ground state (24 atoms, 96 k-points, further k-points of its own for the field's response): 1.8 min on 16 vCPUs (AMD EPYC).", "phonopy, phonon spectrum and thermal properties from given force constants (24 atoms): 6 s on 4 vCPUs (AMD EPYC).", "phonopy, phonon density of states from given force constants (24 atoms): 3 s on 4 vCPUs (AMD EPYC).", "phonopy, phonon dispersion from given force constants (24 atoms): 2 s on 4 vCPUs (AMD EPYC).", "Together these used 36 vCPU-hours."]}}